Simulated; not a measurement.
{"formula": "Mg6AuZn5", "space_group": "P2/m", "property": "Bader charges", "method": {"name": "r²SCAN, with Bader's analysis of the density", "program": "our DFT code", "known_error": "In our tests on over 100 crystals, our DFT code's and VASP's mean charges of an element differed by 0.01 e in the median, and by about 0.3 e at most, in perchlorates, where our DFT code's match a calculation with all the electrons."}, "notes": ["Sites are numbered by element in the order of the structure's list, and are given only where an element's atoms differ by 0.05 e or more.", "A Bader charge is not an oxidation state: in a salt it's usually smaller, and in an alloy it also counts how the atoms share the space.", "Our own script averages the atoms' charges, and gives any maximum of the density on a bond between two like atoms of a non-metal or metalloid to those atoms.", "Electrons between the atoms, as in an electride, count as an atom's unless the density has a maximum there.", "The values leave out spin–orbit coupling."], "values": {"mean_charges_e": {"Mg": 1.56, "Au": -2.39, "Zn": -1.39}, "charges_of_unlike_sites_e": {"Zn1": -1.32, "Zn2": -1.31, "Zn3": -1.52}, "mean_basin_volumes_Å3": {"Mg": 6.2, "Au": 34.8, "Zn": 27.2}}, "structure": {"cell": {"a": 4.606, "b": 6.541, "c": 7.249, "beta": 107.72}, "sites": [["Mg", "2i", 0, 0.2467, 0], ["Mg", "4o", 0.3409, 0.2494, 0.6701], ["Au", "1d", 0.5, 0, 0], ["Zn", "1e", 0.5, 0.5, 0], ["Zn", "2m", 0.1631, 0, 0.3415], ["Zn", "2n", 0.1599, 0.5, 0.3351]], "relaxed_in": "r²SCAN", "starting_structure": "a calculated one from the Alexandria database"}, "ground_state": {"method": "r²SCAN", "program": "our DFT code", "energy_above_hull_meV_per_atom": 79, "magnetic_order": "none"}, "run_times": {"this_property": ["Our DFT code, r²SCAN single point with Bader charges (12 atoms, 440 k-points): 19 s on 16 vCPUs (AMD EPYC)."]}}